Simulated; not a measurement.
{"formula": "MgZnSe2", "space_group": "P-4m2", "property": "point defect", "of": {"defect": "Zn on Se's site"}, "method": {"name": "HSE06 supercell at one k-point, with the atoms relaxed from where r²SCAN+rVV10 left them after a search in PBEsol, and corrected for its size, with r²SCAN+rVV10's changes of energy in a larger supercell of 96 atoms", "program": "VASP 6.6.1, with our DFT code for the band gap and the permittivities, and pydefect 0.10.1 for the correction", "known_error": "This sort of defect wasn't checked systematically, but donors' levels deeper than 0.1 eV were 0.3 eV from measured ones on average, and anion vacancies' 0.5 eV; those tests had no larger supercell and no relaxation in the hybrid."}, "notes": ["Charges from +4 to −4 were calculated, in a supercell of 48 atoms whose images lie 10.8 Å apart. There, at one mean-value k-point, away from Γ, VASP relaxed 52 defect structures with PBEsol, and then, with r²SCAN+rVV10, the best at each charge that the defect held. A relaxation stops, often at its first step in the second functional, once it is predicted to gain under 4 meV more in the first or 8 meV in the second, and that gain is counted. One that runs out of steps may have up to 50 meV left. The size correction (after Kumagai and Oba) uses a static permittivity of 7.8 to 8.1 by axis.", "The remaining notes are on the crystal's structure and ground state.", "The gap in r²SCAN+rVV10 is typically 20 to 30% too narrow, by our tests."], "caution": "Some of these results are doubtful; see the notes after them.", "structure": {"cell": {"a": 4.08, "c": 5.817}, "sites": [["Mg", "1a", 0, 0, 0], ["Zn", "1c", 0.5, 0.5, 0.5], ["Se", "2g", 0, 0.5, 0.2629]], "relaxed_in": "r²SCAN+rVV10", "starting_structure": "an ordered model of a disordered alloy, made by putting other elements into a structure from the Materials Project or the Crystallography Open Database and relaxing it with the learned potential PET-OMat"}, "values": {"host_band_gap_eV": 2.94, "stable_charges": [4, 2, 1, 0, -1], "further_charges_may_be_stable": true, "transition_levels": [{"charges": "+4/+2", "above_valence_band_eV": 0.33, "below_conduction_band_eV": 2.61}, {"charges": "+2/+1", "above_valence_band_eV": 1.65, "below_conduction_band_eV": 1.29}, {"charges": "+1/0", "above_valence_band_eV": 1.9, "below_conduction_band_eV": 1.04}, {"charges": "0/-1", "above_valence_band_eV": 2.91, "below_conduction_band_eV": 0.03}], "capture_of_a_carrier": {"charge_before": 1, "captures": "hole", "zero_phonon_line_eV": 1.65, "relaxation_energy_eV": 0.75, "mean_phonon_energy_meV": null, "huang_rhys_factor": null, "classical_barrier_to_nonradiative_capture_eV": null, "emission_peak_if_radiative_eV": 0.9, "emission_width_at_300_K_eV": 0.48}}, "ground_state": {"method": "r²SCAN+rVV10", "program": "our DFT code", "energy_above_hull_meV_per_atom": 30, "magnetic_order": "none"}, "notes_on_the_results": {"notes": ["VASP then relaxed the perfect cell and nine of the defect's structures in HSE06, on the same lattice but without dispersion forces. The perfect cell's atoms moved by up to 0.01 Å, which gained 0.00 eV, and the defect's structures were given the same moves beforehand. The valence-band top is the perfect cell's highest level, moved by r²SCAN's step from its k-point to the true top, and the gap of 2.9 eV is HSE06's by our DFT code.", "With r²SCAN+rVV10, VASP also relaxed the states that are stable or nearly so in a larger supercell, of 96 atoms whose images lie 14.2 Å apart, and corrected them likewise. That changed their energies by +0.17 eV at +4, +0.12 eV at +3, +0.07 eV at +2, +0.01 eV at +1, −0.11 eV at 0, +0.07 eV at −1 and +0.19 eV at −2. HSE06 wasn't run in that cell, and its energies at those charges are given the same changes. A still larger cell might move a level by up to as much again, either way.", "As the Fermi level rises through the gap, the defect's charge goes from +4 to +2, then +1, then 0, then −1. (+4/+2) lies 0.33 eV above the valence-band top and 2.61 eV below the conduction-band bottom. It takes more than one electron at once, but there the charge +3 lies 0.09 eV higher, so near that a negative U isn't shown. (+2/+1) lies 1.65 eV above the valence-band top and 1.29 eV below the conduction-band bottom. (+1/0) lies 1.90 eV above the valence-band top and 1.04 eV below the conduction-band bottom. (0/−1) lies 2.91 eV above the valence-band top and 0.03 eV below the conduction-band bottom.", "Counting from the valence-band top, the study from r²SCAN+rVV10's energies, in the same gap, has (+4/+2) at 0.17 eV; (+2/+1) at 1.43 eV; (+1/0) at 1.77 eV; (0/−1) at 2.75 eV.", "At a charge of −1, with one unpaired electron and 41% of the atoms' spin on two Zn, it has 2 Zn at 2.33 to 2.37 Å and 2 Mg at 2.69 Å, where Se had 2 Zn at 2.47 Å and 2 Mg at 2.54 Å, and lies 0.5 Å off the site. At a charge of 0, it has 2 Zn at 2.35 to 2.40 Å and 2 Mg at 2.83 to 2.93 Å, where Se had 2 Zn at 2.47 Å and 2 Mg at 2.54 Å, and lies 0.6 Å off the site, and one Zn atom has moved 0.7 Å off its site. At a charge of +1, with one unpaired electron and 64% of the atoms' spin on three Zn, it has 2 Zn at 2.50 to 2.54 Å and 2 Mg at 3.05 Å, where Se had 2 Zn at 2.47 Å and 2 Mg at 2.54 Å, and lies 0.5 Å off the site. At a charge of +2, it has 3 Se at 2.71 to 2.94 Å, 1 Zn at 2.75 Å and 2 Mg at 2.76 Å, where Se had 2 Zn at 2.47 Å and 2 Mg at 2.54 Å, and lies 1.9 Å off the site. At a charge of +4, it has 3 Se at 2.37 to 2.40 Å, where Se had 2 Zn at 2.47 Å and 2 Mg at 2.54 Å, and lies 3.0 Å off the site.", "The defect's own relaxation in HSE06 gained 0.01 eV at +4, 0.01 eV at +3, 0.01 eV at +2, 0.01 eV at +1, 0.01 eV at 0, 0.01 eV at −1, 0.01 eV at −2, 0.02 eV at −3 and 0.02 eV at −4.", "At a charge of +1 the defect can capture a hole from the valence-band top, which frees 1.65 eV. The atoms then rearrange, by 18.0 amu^½ Å in mass-weighted distance, and give 0.75 eV to phonons, so the emission peaks at 0.90 eV. Of that relaxation, 0.24 eV is the correction for the cell's size, mostly for the ions' polarisation beyond it. The motion and its forces are only those within the cell. An atom moves by 1.5 Å or more, so that distance is too long if a like site lies nearer. By the forces that set off that motion, the phonons' mean energy is 20 meV, and so the Huang–Rhys factor is 37. That makes the band 0.29 eV wide at half its height in the cold, and 0.48 eV at 300 K. The two states' parabolas cross 0.27 eV up, which is the classical barrier to capture without light. Any error in HSE06's gap passes into these energies. One pair of parabolas doesn't describe so long a move, so the phonons' energy, the Huang–Rhys factor and the barrier can't be trusted. In our one test, HSE06 put the emission of C in GaN 0.6 eV too low.", "At a charge of +4 it has moved so far that it is really an interstitial beside a vacancy. Only the nearest neighbours are listed, so longer bonds may be left out.", "The level (0/−1) lies so near the conduction-band bottom that the charge −1 may not be stable. HSE06 often makes so wide a gap too narrow, by a few tenths of an eV or, in the widest, by over 2 eV, so levels may lie further from one edge or both than is given, and one just inside the true gap may be missed.", "The remaining notes are on the crystal's structure and ground state.", "Another structure of this formula, one from Alexandria in space group Pna2_1, lies 6 meV per atom below the crystal."]}, "run_times": {"this_property": ["Our DFT code, r²SCAN single point, 2 runs (4 atoms): 5 s (96 k-points) and 6 s (392 k-points) on 4 vCPUs (AMD EPYC).", "Our DFT code, r²SCAN single point with band energies, 3 runs (4 atoms): from 4 s (96 k-points, bands at 3 k-points) to 8 s (96 k-points, bands at 78 k-points) on 4 vCPUs (AMD EPYC), summing to 17 s.", "Our DFT code, HSE06 single point with band energies (4 atoms, 108 k-points, bands at 1 k-point): 15 s on 16 vCPUs (AMD EPYC).", "Our DFT code, r²SCAN DFPT Γ-point phonons, permittivity and Born charges with their ground state (4 atoms, 150 k-points, further k-points of its own for the field's response): 31 s on 4 vCPUs (AMD EPYC).", "pydefect, finite-size charge corrections, 68 runs: 1 to 4 s each on 4 vCPUs, summing to 2.5 min.", "Its runs, timed or not, include those on the perfect crystal, and the semilocal search for the defect's structures."]}}